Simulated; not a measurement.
{"formula": "Cs3NpSe4", "space_group": "Cmmm", "property": "relaxed structure and formation energy", "method": {"name": "r²SCAN+rVV10", "program": "dft", "known_error": "On compounds of Pa to Cm in our tests, with or without rVV10, it missed over 50 measured formation enthalpies by 0.07 to 0.08 eV per atom and 147 volumes by 2.2% on average."}, "notes": ["A learned potential took the relaxation's first steps, and DFT finished it. No distortion of lower symmetry was looked for, except any that an order of spins or orbitals brings, so the crystal may be unstable against one.", "The values with spin–orbit coupling rest on a further run, with no atom moved and the spins started along c. All the others leave it out. With Pa to Cm we haven't tested the coupling's effect on the formation energy against measurement, and it can differ much between functionals and between programs.", "The hull is built from a list of measured and predicted phases of these elements, in the same method. Most of those were relaxed by a learned potential and then loosely by DFT, which in a few left the potential's cell as it was.", "In our tests the cohesive energies of Th to Cm missed by up to 1 eV per atom.", "A label such as Cs1 counts that element's sites, in the structure's order.", "The formation energy is relative to bcc Cs, α-Np and trigonal Se.", "Our list of phases has no other structure of this formula, so none was compared.", "A partly filled 5f shell has several states in r²SCAN, and a calculation can end in one that is up to 0.1 eV per atom above the lowest, with another gap and another ranking of the magnetic orders.", "The moments on neptunium are the spins alone, without the orbital moment, which opposes the spin and is usually as large or larger. The real moments on neptunium, and their order, may be quite different, or they may vanish.", "Neptunium has no stable isotope, so this crystal is radioactive.", "r²SCAN+rVV10 can choose the wrong magnetic order, or give one to a crystal that really has none."], "caution": "Some of these results are doubtful; see the notes after them.", "structure": {"cell": {"a": 9.945, "b": 14.046, "c": 4.411}, "sites": [["Cs", "2a", 0, 0, 0], ["Cs", "4f", 0.25, 0.25, 0.5], ["Np", "2b", 0.5, 0, 0], ["Se", "4h", 0.3091, 0, 0.5], ["Se", "4i", 0, 0.3125, 0]], "relaxed_in": "r²SCAN+rVV10", "before_relaxation": {"source": "a calculated one from the Alexandria database", "space_group": "Cmmm", "cell": {"a": 9.965, "b": 14.389, "c": 4.475}, "sites": [["Cs", "2a", 0, 0, 0], ["Cs", "4f", 0.25, 0.25, 0.5], ["Np", "2b", 0.5, 0, 0], ["Se", "4h", 0.3124, 0, 0.5], ["Se", "4i", 0, 0.3152, 0]]}}, "values": {"formation_energy_eV_per_atom": -1.392, "energy_above_hull_meV_per_atom": 99, "cohesive_energy_eV_per_atom": 3.65, "band_gap_eV": 0.62, "gap_is_direct": false, "least_direct_gap_eV": 0.67, "density_g_per_cm3": 5.13, "volume_Å3_per_atom": 38.51, "magnetic_order": "antiferromagnetic", "kind_of_order_is_decided_in_this_method": true, "net_moment_μB_per_formula_unit": 0.0, "formation_energy_with_spin_orbit_eV_per_atom": -1.399, "band_gap_with_spin_orbit_eV": 0.63, "dimensions_of_bonding": 3, "is_polar": false, "nearest_neighbours_Å": {"Np–Se": 2.63, "Cs–Se": 3.44}, "neighbours": {"Cs1": "6 Se (4 at 3.78 and 2 at 4.39 Å) and 2 Cs at 4.41 Å [CsSe₆ octahedron, uneven bonds, angles 71 to 109°]", "Cs2": "6 Se (4 at 3.44 and 2 at 3.56 Å)", "Np": "6 Se (2 at 2.63 and 4 at 2.91 Å) [NpSe₆ octahedron, uneven bonds, angles 81 to 99°]", "Se1": "2 Np at 2.91 Å (99° apart) and 4 Cs (2 at 3.56 and 2 at 3.78 Å)", "Se2": "1 Np at 2.63 Å and 5 Cs (4 at 3.44 and 1 at 4.39 Å)"}, "lowest_mixture_of_other_formulas": [{"formula": "Cs2Se2", "space_group": "Pbam", "share_of_atoms": 0.5, "formation_energy_eV_per_atom": -1.179, "structure_is_by_analogy": true}, {"formula": "CsNpSe2", "space_group": "P6_3/mmc", "share_of_atoms": 0.5, "formation_energy_eV_per_atom": -1.803, "structure_is_from": "Alexandria"}], "energy_above_that_mixture_meV_per_atom": 99}, "notes_on_the_results": {"notes": ["Through its 6 Se, Np shares edges with 2 Np. That count leaves out Cs.", "The relaxed crystal is itself among the listed phases, one from Alexandria.", "Its gap is called direct or indirect in the zone of the magnetic cell, which is 4 times as large as the crystal's primitive cell and folds its bands. r²SCAN puts the filled 5f levels of neptunium too high and the empty ones too low, so the real gap may be much wider than r²SCAN's.", "Spin–orbit coupling changes the gap by at most a third, and on average narrows the direct gaps by under a third of the least one, so the bands are taken not to be inverted by it. Its band edges weren't searched for again with spin–orbit coupling, so its gap with that may be too wide."]}, "run_times": {"relaxation_and_ground_state": ["The learned potential PET-OMat, first guess at the structure, which DFT may not use (8 atoms): 8 s on 4 vCPUs (AMD EPYC).", "r²SCAN+rVV10 single point, 10 runs: from 26 s (8 atoms, 40 k-points, light settings) to 2.0 min (16 atoms, 20 k-points, spin-polarised, light settings) on 4 vCPUs (Intel Xeon), summing to 10 min.", "r²SCAN+rVV10 single point, 4 runs (spin-polarised): from 28 s (16 atoms, 24 k-points, light settings) to 7.6 min (32 atoms, 20 k-points, light settings) on 16 vCPUs (Intel Xeon), summing to 9.6 min.", "r²SCAN+rVV10 relaxation, 6 runs (spin-polarised): from 50 s (8 atoms, 144 k-points, 2 steps) to 27 min (32 atoms, 20 k-points, 7 steps) on 16 vCPUs (Intel Xeon), summing to 48 min.", "r²SCAN+rVV10 single point with band energies, 3 runs (32 atoms, spin-polarised): from 94 s (15 k-points, bands at 11 k-points) to 8.7 min (48 k-points, bands at 55 k-points) on 16 vCPUs, summing to 16 min.", "r²SCAN+rVV10+SOC single point with band energies (32 atoms, 15 k-points, bands at 11 k-points): 55 min on 32 vCPUs (Intel Xeon).", "Together these used 49 vCPU-hours."]}}